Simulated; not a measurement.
{"formula": "BaS3", "space_group": "P-42_1m", "property": "Pockels effect", "method": {"name": "r²SCAN perturbation theory for χ⁽²⁾, the Raman tensors and the Born charges, and r²SCAN+rVV10 finite displacements for the vibrations at Γ, in a clamped cell at 0 K and at low optical frequency", "program": "The DFT code, with our own scripts for combining those by Veithen, Gonze and Ghosez's formula", "known_error": "In our tests on ten bulk crystals with gaps over 1.5 eV in r²SCAN, a main entry was typically 16% from the measured one and 0.6 to 1.3 times it, but three or four times off against films of AlN and GaN, and other entries were rougher."}, "notes": ["r is in Voigt's notation, with x, y and z along a, b and c. Symmetry gives the entries that aren't listed, and all change sign in the inverted crystal.", "Each largest value is over all polarisations of the light and directions of the field. The field's sense, which isn't given, is the one that makes r positive, and its parts' signs follow that.", "A field E changes the refractive index n by −n³rE/2.", "The remaining notes are on the crystal's structure and ground state.", "The gap in r²SCAN+rVV10 is typically 20 to 30% too narrow, by our tests."], "caution": "The crystal's structure or ground state is in some doubt; see the notes after the results.", "structure": {"cell": {"a": 6.874, "c": 4.16}, "sites": [["Ba", "2a", 0, 0, 0], ["S", "2c", 0, 0.5, 0.2069], ["S", "4e", 0.1797, 0.6797, 0.4775]], "relaxed_in": "r²SCAN+rVV10", "starting_structure": "a calculated one from the Materials Project"}, "values": {"largest_r_pm_per_V": 0.9, "largest_n3r_pm_per_V": 11.8, "largest_n3r_over_the_permittivity_along_the_field_pm_per_V": 1.07, "of_the_largest_r": {"light_polarised": "at θ = 51° from z and φ = 45° from x", "field": "at θ = 62° from z and φ = 45° from x", "electrons_part_pm_per_V": 0.37, "ions_part_pm_per_V": 0.53, "clamped_permittivity_along_the_field": 11.3, "vibrations_that_give_most": [{"frequency_cm-1": 156, "part_pm_per_V": -0.47, "kinetic_energy": "94% on S"}, {"frequency_cm-1": 100, "part_pm_per_V": 0.31, "kinetic_energy": "56% on S and 44% on Ba"}, {"frequency_cm-1": 83, "part_pm_per_V": 0.23, "kinetic_energy": "84% on Ba and 16% on S"}]}, "of_the_largest_n3r_over_the_permittivity": {"light_polarised": "at θ = 60° from z and φ = 45° from x", "field": "at θ = 45° from z and φ = 45° from x", "refractive_index": 2.377, "r_pm_per_V": 0.86, "electrons_part_pm_per_V": 0.35, "ions_part_pm_per_V": 0.51, "clamped_permittivity_along_the_field": 10.9, "vibrations_that_give_most": [{"frequency_cm-1": 234, "part_pm_per_V": -0.41, "kinetic_energy": "99% on S"}, {"frequency_cm-1": 122, "part_pm_per_V": 0.38, "kinetic_energy": "59% on S and 41% on Ba"}]}, "r_pm_per_V": {"r41": 0.81, "r63": 0.69}, "electrons_parts_pm_per_V": {"r41": 0.33, "r63": 0.29}, "ions_parts_pm_per_V": {"r41": 0.48, "r63": 0.4}, "refractive_indices_for_light_polarised": {"across c": 2.417, "along c": 2.267}}, "ground_state": {"method": "r²SCAN+rVV10", "program": "dft", "energy_above_hull_meV_per_atom": 0, "magnetic_order": "none"}, "notes_on_the_results": {"notes": ["The electrons' response keeps r²SCAN's own gap, which is about 1.8 eV on its k-mesh, though a mesh can miss the band edges. The cell is clamped, as above its acoustic resonances, so the part that a piezoelectric strain adds is left out.", "The product n³r is largest for about the same light and field as r.", "The remaining notes are on the crystal's structure and ground state.", "Learned potentials relaxed some other structures of this formula and put them higher, and DFT didn't calculate them, so one may still be lower."]}, "run_times": {"this_property": ["r²SCAN DFPT Raman tensors and χ⁽²⁾ with their ground state (8 atoms, 96 k-points, 175-point k-mesh for the density and further k-points of its own for the field's response): 50 s on 16 vCPUs (AMD EPYC).", "r²SCAN+rVV10 finite-difference Γ-point phonons with their ground state (8 atoms, 72 k-points): 41 s on 16 vCPUs (Intel Xeon).", "r²SCAN DFPT permittivity and Born charges with their ground state (8 atoms, 72 k-points, further k-points of its own for the field's response): 54 s on 4 vCPUs (Intel Xeon).", "Together these used 28 vCPU-minutes."]}}